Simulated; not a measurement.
{"formula": "RbH2PO3", "space_group": "P2_1/c", "property": "point defect", "of": {"defect": "O vacancy", "site": ["O", "4e", 0.3297, 0.1291, 0.7612]}, "method": {"name": "DD-RSH-CAM supercell at one k-point, with the atoms held where r²SCAN left them after a search in PBEsol, and corrected for its size", "program": "VASP 6.6.1, with our DFT code for the band gap and the permittivities, and pydefect 0.10.1 for the correction", "known_error": "Seven anion vacancies' levels were 0.2 eV from measured ones on average."}, "notes": ["Only the nearest neighbours are listed, so longer bonds may be left out.", "In our tests on nine oxides of Zn, Cd or main-group metals, DD-RSH-CAM's gap was always wider than the measured one, by 0.7 eV on average. So this gap may be too wide, and levels may lie nearer one edge or both than is given.", "The remaining notes are on the crystal's structure and ground state.", "The gap in r²SCAN is typically 20 to 30% too narrow, by our tests."], "caution": "Some of these results are doubtful; see the notes after them.", "values": {"host_band_gap_eV": 11.2, "stable_charges": null, "transition_levels": [{"charges": "+2/0", "above_valence_band_eV": 5.21, "below_conduction_band_eV": 5.99}, {"charges": "0/-2", "above_valence_band_eV": null, "below_conduction_band_eV": null}]}, "structure": {"cell": {"a": 7.547, "b": 8.695, "c": 12.535, "beta": 102.59}, "sites": [["Rb", "4e", 0.0531, 0.0192, 0.2305], ["Rb", "4e", 0.3992, 0.2408, 0.4875], ["H", "4e", 0.1945, 0.5906, 0.0187], ["H", "4e", 0.2676, 0.5916, 0.5487], ["H", "4e", 0.2357, 0.1505, 0.6931], ["H", "4e", 0.3704, 0.6384, 0.2444], ["P", "4e", 0.0719, 0.715, 0.0027], ["P", "4e", 0.4738, 0.5022, 0.2529], ["O", "4e", -0.0008, 0.7368, 0.1036], ["O", "4e", 0.062, 0.1891, 0.604], ["O", "4e", 0.1943, 0.6436, 0.4815], ["O", "4e", 0.3297, 0.1291, 0.7612], ["O", "4e", 0.395, 0.0052, 0.1374], ["O", "4e", 0.4497, 0.5149, 0.847]], "relaxed_in": "r²SCAN", "starting_structure": "a measured one from the Crystallography Open Database"}, "ground_state": {"method": "r²SCAN", "program": "our DFT code", "energy_above_hull_meV_per_atom": 4, "magnetic_order": "none"}, "notes_on_the_results": {"notes": ["Charges from +2 to −2 were calculated, in a supercell of 112 atoms whose images lie 11.5 Å apart. There, at one mean-value k-point, away from Γ, VASP relaxed 13 defect structures with PBEsol, and then, with r²SCAN, the best at each charge that the defect held. A relaxation stops, often at its first step in the second functional, once it is predicted to gain under 4 meV more in the first or 8 meV in the second, and that gain is counted. One that runs out of steps may have up to 50 meV left. The size correction (after Kumagai and Oba) uses a static permittivity of 4.7 to 5.6 by axis. Of three sites it is on the one that is lowest at a charge of +2, by 0.08 and 1.09 eV in PBEsol. Its other charges were started only there, and on another site its levels may differ. Of the six sites that O has, only three were calculated.", "VASP then ran DD-RSH-CAM on five of the defect's structures and on the perfect cell, with the atoms held. Those are the states that were stable in r²SCAN or might become so, and the hybrid hasn't tested any other charge. The valence-band top is the perfect cell's highest level, moved by r²SCAN's step from its k-point to the true top, and the gap of 11.2 eV is DD-RSH-CAM's by our DFT code. DD-RSH-CAM's share of exact exchange falls from 100% at short range to 44% at long range, which is the inverse of the crystal's electronic permittivity, and is half way between at 0.4 Å.", "The study in r²SCAN has these doubts. At a charge of −2, but for the move of the conduction-band bottom to HSE06's, electrons are bound hardly more deeply than in the perfect crystal, if at all, and may lie on the host. So that charge isn't counted. Whether a charge more negative than 0 is stable isn't known, since that turns on an energy that this method can't give. The hybrid ran only on its structures, so a level beside a charge of −2 isn't settled here either.", "As the Fermi level rises through the gap, the defect's charge seems to go from +2 to 0, then −2. (+2/0) lies 5.21 eV above the valence-band top and 5.99 eV below the conduction-band bottom. It takes more than one electron at once (negative U), and there the charge +1 lies 1.41 eV higher. (0/−2) isn't settled, and came out 8.97 eV above the valence-band top and 2.23 eV below the conduction-band bottom. It takes more than one electron at once (negative U), and there the charge −1 lies 0.32 eV higher.", "Counting from the valence-band top, the study from r²SCAN's energies, in HSE06's gap of 8.1 eV, has (+2/0) at 2.94 eV; (0/−2) at 6.52 eV. That puts (+2/0) 5.16 eV and (0/−2) 1.58 eV below HSE06's conduction-band bottom. Not all of that study's levels are settled.", "At a charge of +2, one H atom nearby moves 2.0 Å away from the site, and then has 1 O at 1.09 Å, while one other H atom moves 1.1 Å. At a charge of 0, its nearest H (at first 1.00 Å away) moves about 0.55 Å inwards. At a charge of −2, one H atom nearby moves 1.7 Å, and then has 1 P at 1.53 Å.", "At a charge of −2, DD-RSH-CAM leaves a force of 2.0 eV/Å, net of any in the perfect cell, on an atom, so that state might gain up to some tenths of an eV by relaxing."]}, "run_times": {"this_property": ["Our DFT code, r²SCAN DFPT permittivity and Born charges with their ground state (56 atoms, 12 k-points, further k-points of its own for the field's response): 80 s on 16 vCPUs (Intel Xeon).", "Our DFT code, RPA@r²SCAN dielectric matrix at one q-point with its ground state (56 atoms, 1 k-point, 3,349 empty bands, 100 eV screening cutoff): 6.5 min on 16 vCPUs (Intel Xeon).", "Our DFT code, DD-RSH-CAM single point (56 atoms, 12 k-points): 6.9 min on 32 vCPUs (Intel Xeon).", "Our DFT code, DD-RSH-CAM's screened stand-in single point with band energies (56 atoms, 12 k-points, bands at 2 k-points): 8.2 min on 32 vCPUs (Intel Xeon).", "Our DFT code, r²SCAN single point (56 atoms, 12 k-points): 10 s on 16 vCPUs (AMD EPYC).", "Our DFT code, HSE06 single point with band energies (56 atoms, 12 k-points, bands at 2 k-points): 3.8 min on 32 vCPUs (AMD EPYC).", "Our DFT code, r²SCAN single point with band energies (56 atoms, 24 k-points, bands at 4 k-points): 12 s on 16 vCPUs (AMD EPYC).", "Our DFT code, r²SCAN DFPT Γ-point phonons, permittivity and Born charges with their ground state (56 atoms, 12 k-points, further k-points of its own for the field's response): 2.8 min on 16 vCPUs (AMD EPYC).", "pydefect, finite-size charge corrections, 18 runs: 2 to 3 s each on 4 vCPUs, summing to 47 s.", "Its runs, timed or not, include those on the perfect crystal, and the semilocal search for the defect's structures."]}}